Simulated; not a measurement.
{"conductor": "Al2Sc (C15)", "space_group": "Fd-3m (227)", "shape": "a free-standing wire along [110]", "atoms_in_the_bare_cut's_repeat": "Al14Sc7", "nominal_diameter_nm_at_r²SCAN's_lattice": 0.95, "series": ["The wires of Al2Sc (C15) along [110]"], "about": "The ballistic conductance counts the channels that are open along the current, with the atoms at rest. It's the most that this perfect periodic structure could pass, with ideal contacts, and isn't a resistivity: a real line conducts far less once it's longer than a mean free path, and roughness can scatter its surface's states most.", "method": "Plane-wave PAW DFT in VASP, in r²SCAN, PBEsol and RPBE, at 450 eV, with the datasets Al and Sc_sv, about 11 Å of vacuum and no dipole correction. The structure is r²SCAN's, and in PBEsol and RPBE it's scaled evenly to that method's own bulk volume, without being relaxed again. The self-consistent run, which gives the work function, has a Gaussian smearing of 0.06 eV, and k-points that span 60 Å or more. In its fixed potential we took the bands and their slopes at 36 k-points in r²SCAN, on a mesh that is 3 times as fine near the Fermi level. Our own script then continued each level linearly across its cell of that mesh, found the chemical potential at 300 K, and averaged the number of open channels over the electrons' energies. The bulk's values are calculated likewise, along the same direction. The nominal diameter and cross-section are those of a cylinder that holds the conductor's atoms at the bulk's mean volume for an atom. The excess energy is at 0 K, over as much of the bulk crystal as its atoms make. 1 fΩ m² is 10⁻¹⁵ Ω m², and one quantum is 77.5 µS.", "structure_found_by": "Of the round cuts of about this diameter through the crystal, we took the one that breaks the fewest bonds for its girth and keeps near the formula, by a count of bonds and not by DFT. It keeps r²SCAN's bulk lattice along its axis, in the shortest repeat. PBEsol relaxed all its atoms, both as cut and from a shaken start with no symmetry. The shaken one ended no lower, to within 7 meV, so r²SCAN then relaxed the other. Longer repeats and other packings weren't searched, so it needn't be the lowest form, and a real wire might reconstruct or break up. r²SCAN's relaxation has 0.1 eV of smearing, and k-points that span 80 Å or more. With those it also tried a start with parallel moments and one with mixed signs. The cell is 0.204 eV lower with moments, so it was relaxed again with them. r²SCAN's final run at that structure had a largest moment of 0.49 μB and a conductance along [110] of 0.219 per fΩ m². It started from the relaxation's moments on the atoms, which needn't restart the relaxation's state. Another start ended 11 meV lower, with a largest moment of 0.49 μB and a conductance along [110] of 0.293 per fΩ m². On k-points that span 150 Å, a new start gained 9.8 meV at best. We then relaxed it once more, from that other start, with those k-points and the final run's smearing, and with each stage taking the last one's density. It then lay 41 meV below the first of those two states. The results are all at this last structure, where the other methods start from its moments, and take a start from larger ones only if it ends over 3 meV lower. Another magnetic order may be lower still.", "tests": "Our sums gave free electrons' exact conductance within 1% in one, two and three dimensions, but they can miscount at a node or a small gap, usually upwards, unless the mesh there is very fine. Several metals' bulk conductances are within about 1% of those that a second code, our DFT code, gave by another method, and CoSi's and CuAl2's within 3%. A finer mesh moved most tested bulks' by at most about 1%. In six wires, of Cu, Ru, Mo, NiAl, CoSi and NbAs, a cutoff of 600 eV, 5 Å more vacuum or denser k-points in the self-consistent run moved r²SCAN's conductance by at most 1.3%, its excess energy by 0.2% and its work function by 0.09 eV (2%). Two other settings matter more. ", "lab_check": "The conductance hasn't been checked against measurements. The work functions missed our check, on 24 clean faces of ten elements, in films of 1.5 nm or more, against Derry, Kern and Worth's recommended values (as arXiv:1902.07811 quotes them). On average r²SCAN's were 0.28 eV (5.9%) off, PBEsol's 0.20 eV (4.2%) and RPBE's 0.41 eV (8.7%), mostly too low, where our mark was 5%. Their changes between faces were 38 to 43% off, against a mark of 35%, though about 89% had the right sign.", "doubts": ["Some of these results are doubtful; see the notes after them."], "results": {"r²SCAN": {"ballistic_conductance_along": {"[110]": {"in_quanta_of_2e2_over_h": 2.69, "per_area_of_the_cross_section_per_fOhm_m2": 0.295, "the_bulk's_per_fOhm_m2": 0.544, "over_the_bulk's": 0.542, "quanta_with_the_chemical_potential_shifted_by_eV": {"-0.2": 2.95, "-0.1": 2.86, "+0.1": 2.33, "+0.2": 2.98}, "percent_in_the_up_spin": 56, "conductivity_over_the_bulk's_if_all_states_had_one_lifetime": 0.273}}, "density_of_states_at_the_chemical_potential_per_eV_and_atom_of_the_conductor": 0.533, "the_bulk's_density_of_states": 0.564, "work_function_eV": 3.9, "excess_energy_eV_per_atom": 0.72, "excess_energy_per_nominal_surface_J_m2": 1.52, "moments_in_the_atoms'_spheres_muB": {"least": -0.01, "most": 0.5, "sum": 3.04}}, "PBEsol": {"lengths_scaled_by": 0.9965, "ballistic_conductance_along": {"[110]": {"in_quanta_of_2e2_over_h": 3.25, "per_area_of_the_cross_section_per_fOhm_m2": 0.359, "the_bulk's_per_fOhm_m2": 0.545, "over_the_bulk's": 0.659, "quanta_with_the_chemical_potential_shifted_by_eV": {"-0.2": 3.3, "-0.1": 3.14, "+0.1": 2.91, "+0.2": 2.52}, "percent_in_the_up_spin": 52, "conductivity_over_the_bulk's_if_all_states_had_one_lifetime": 0.251}}, "density_of_states_at_the_chemical_potential_per_eV_and_atom_of_the_conductor": 1.37, "the_bulk's_density_of_states": 0.627, "work_function_eV": 3.89, "excess_energy_eV_per_atom": 0.751, "excess_energy_per_nominal_surface_J_m2": 1.6, "moments_in_the_atoms'_spheres_muB": {"least": 0.0, "most": 0.23, "sum": 1.32}}, "RPBE": {"lengths_scaled_by": 1.0119, "ballistic_conductance_along": {"[110]": {"in_quanta_of_2e2_over_h": 2.8, "per_area_of_the_cross_section_per_fOhm_m2": 0.3, "the_bulk's_per_fOhm_m2": 0.533, "over_the_bulk's": 0.563, "quanta_with_the_chemical_potential_shifted_by_eV": {"-0.2": 3.1, "-0.1": 3.34, "+0.1": 3.1, "+0.2": 2.77}, "percent_in_the_up_spin": 57, "conductivity_over_the_bulk's_if_all_states_had_one_lifetime": 0.247}}, "density_of_states_at_the_chemical_potential_per_eV_and_atom_of_the_conductor": 0.809, "the_bulk's_density_of_states": 0.631, "work_function_eV": 3.77, "excess_energy_eV_per_atom": 0.634, "excess_energy_per_nominal_surface_J_m2": 1.31, "moments_in_the_atoms'_spheres_muB": {"least": 0.0, "most": 0.43, "sum": 2.6}}}, "agreement_on_the_conductance_per_area": {"[110]": {"range_across_methods_as_percent_of_their_mean": 20, "it_is": "below the bulk's in every method"}}, "inside_the_wire": {"about": "In r²SCAN. The shares of the conductance along [110] weigh each state by its projections on the atoms' spheres, which favour d orbitals.", "a_bond_joins_atoms_of_the_ideal_cut_within_A": 3.76, "percent_of_the_bulk's_bonds_lost": 29, "mean_change_in_a_bond's_length_percent": -1.4, "widest_distance_across_between_nuclei_A": 8.2, "percent_of_atoms_that_lost_a_bond": 76, "percent_of_the_conductance_on_those": 82}, "structure_in_r²SCAN": {"repeat_A": [[5.3436, 0.0, 0.0]], "currents'_directions": {"[110]": [1.0, 0.0, 0.0]}, "atoms_A": [["Al", 1.312, 3.622, 7.687], ["Al", 4.032, 3.622, 7.687], ["Al", 2.672, 5.945, 7.741], ["Sc", 0.0, 5.857, 9.265], ["Al", 2.672, 4.449, 9.858], ["Sc", 0.0, 6.054, 6.181], ["Sc", 0.0, 3.016, 10.481], ["Sc", 2.672, 4.422, 5.148], ["Al", 0.0, 2.941, 5.413], ["Sc", 2.672, 7.498, 10.426], ["Al", 0.0, 1.252, 7.804], ["Al", 4.005, 8.255, 7.719], ["Al", 1.338, 8.255, 7.719], ["Sc", 2.672, 1.498, 9.289], ["Al", 2.672, 7.323, 5.523], ["Al", 4.005, 5.2, 12.043], ["Al", 1.338, 5.2, 12.043], ["Sc", 2.672, 1.52, 6.201], ["Al", 2.672, 2.819, 11.897], ["Al", 0.0, 8.852, 9.84], ["Al", 0.0, 7.398, 11.898]], "their_moments_muB": [-0.01, -0.01, 0.0, 0.45, 0.0, 0.49, 0.49, 0.48, -0.01, 0.11, -0.01, 0.0, 0.0, 0.48, 0.02, 0.0, 0.0, 0.5, 0.02, 0.02, 0.02]}, "notes_on_the_results": {"doubts": ["It has moments in r²SCAN, unlike the bulk in these runs. r²SCAN tends to overestimate a metal's moments, so they may be too large or spurious.", "In r²SCAN two starts ended in different states of the spins, and this is the lowest that we found.", "In PBEsol the density hadn't fully settled after three restarts, which can move the work function by tenths of an eV."]}, "run_times": ["r²SCAN relaxation of a bulk crystal, in VASP, 2 runs (6 atoms): 50 to 64 s each on 16 vCPUs (AMD EPYC, Intel Xeon).", "r²SCAN bands of a bulk crystal, in VASP (6 atoms): 195 s on 32 vCPUs (AMD EPYC).", "PBEsol relaxation of a bulk crystal, in VASP, 2 runs (6 atoms): 15 to 39 s each on 16 vCPUs (AMD EPYC, Intel Xeon).", "PBEsol bands of a bulk crystal, in VASP (6 atoms): 81 s on 32 vCPUs (AMD EPYC).", "RPBE relaxation of a bulk crystal, in VASP, 2 runs (6 atoms): 19 to 61 s each on 16 vCPUs (Intel Xeon).", "RPBE bands of a bulk crystal, in VASP (6 atoms): 93 s on 32 vCPUs (AMD EPYC).", "PBEsol relaxation of a wire, in VASP, 2 runs (21 atoms): 140 to 188 s each on 32 vCPUs (AMD EPYC).", "r²SCAN relaxation of a wire, in VASP, 2 runs (21 atoms): 333 to 691 s each on 32 vCPUs (AMD EPYC).", "r²SCAN single point of a wire, in VASP, 8 runs (21 atoms): 504 to 3,209 s each on 32 vCPUs (AMD EPYC, Intel Xeon).", "r²SCAN bands of a wire, in VASP, 2 runs (21 atoms): 1,883 to 6,269 s each on 32 vCPUs (AMD EPYC).", "r²SCAN single point of a bulk crystal, in VASP (6 atoms): 273 s on 16 vCPUs (Intel Xeon).", "PBEsol bands of a wire, in VASP, 2 runs (21 atoms): 931 to 1,187 s each on 32 vCPUs (AMD EPYC, Intel Xeon).", "PBEsol single point of a wire, in VASP, 2 runs (21 atoms): 214 to 223 s each on 32 vCPUs (AMD EPYC, Intel Xeon).", "PBEsol single point of a bulk crystal, in VASP (6 atoms): 105 s on 16 vCPUs (Intel Xeon).", "RPBE bands of a wire, in VASP, 2 runs (21 atoms): 1,348 to 2,756 s each on 32 vCPUs (AMD EPYC, Intel Xeon).", "RPBE single point of a wire, in VASP, 2 runs (21 atoms): 235 to 267 s each on 32 vCPUs (AMD EPYC, Intel Xeon).", "RPBE single point of a bulk crystal, in VASP (6 atoms): 98 s on 16 vCPUs (AMD EPYC).", "r²SCAN relaxation and then bands of a wire, in VASP (21 atoms): 6,136 s on 32 vCPUs (AMD EPYC)."]}